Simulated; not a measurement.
{"formula": "CdSe", "space_group": "P6_3mc", "property": "the optical frequencies, with the atoms that move in each", "method": {"name": "lattice dynamics at Γ, starting from the crystal as relaxed in optB86b-vdW", "program": "VASP 6.6.1", "run_in": "optB86b-vdW", "as_run": ["VASP calculated the vibrations at Γ from displacements in optB86b-vdW, for the relaxed crystal."], "in_general": "The harmonic frequencies at the zone centre of the primitive cell are calculated in the ground state's own method and magnetic order, for a metal or an insulator. They leave out the longitudinal shift, anharmonicity and the rest of the zone, so they can't show that a crystal is stable. Against 15 or more crystals' measurements, r²SCAN's and HSE06's highest frequency was typically 2 or 3% off, more if soft. Our DFT code gives the force constants, or VASP the forces on displaced atoms, from which our own scripts take them. The scripts impose the crystal's symmetry and the acoustic sum rule, and find the modes."}, "notes": ["VASP calculated the vibrations at Γ from displacements in optB86b-vdW, for the relaxed crystal."], "values": {"lowest_optical_vibration_at_Γ_in_cm⁻¹": 30, "highest_vibration_at_Γ_without_the_longitudinal_shift_in_cm⁻¹": 181}, "structure": {"cell": {"a": 4.338, "c": 7.092}, "sites": [["Cd", "2b", "1/3", "2/3", 0], ["Se", "2b", "1/3", "2/3", 0.3752]], "relaxed_in": "optB86b-vdW", "starting_structure": "a measured one from the Crystallography Open Database"}, "notes_on_the_results": {"notes": ["Optical vibrations at Γ in cm⁻¹, each with the element that has the largest share of its kinetic energy: 30 (×2, 65% Cd), 119 (85% Cd), 161 (59% Se), 165 (×2, 59% Se), 168 (×2, 65% Se), 181 (85% Se). In a polar crystal these are the transverse frequencies.", "Each element's frequency in cm⁻¹, if one of its atoms moved in every primitive cell, all in step, with the other atoms held, as a root mean square over sites and directions: Cd 109 and Se 138. The root mean square of all the frequencies at Γ, with the three acoustic ones as zero, is 124 cm⁻¹."]}, "run_times": {"this_calculation": ["VASP, optB86b-vdW forces in one displaced cell for Γ phonons, 8 runs (4 atoms): from 67 s (486 k-points) to 5.1 min (1,764 k-points) on 16 vCPUs, summing to 22 min."]}}